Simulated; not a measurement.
{"material": "amorphous Ge₃₃Sb₂₆Te₃₀S₁₁", "family": "infrared chalcogenide glasses", "design": {"base": "Ge", "second": "Sb", "second_percent": 26, "third": "S", "third_percent": 11, "fourth": "Te", "fourth_percent": 30}, "nominal_atomic_percent": {"Ge": 33.0, "S": 11.0, "Sb": 26.0, "Te": 30.0}, "method": "A learned potential (a NEP) cooled 6 melts of about 100 atoms (starting temperature 1200 K) at 0.7 K/ps, under 0.3 GPa, and another, PET-MAD, annealed them. r²SCAN+rVV10 then relaxed each glass's atoms and volume at 0 K. The melts were cooled under a load, which was chosen to bring six trial glasses near their measured densities. So fast a quench leaves more disorder than a real glass has, and the composition may really crystallise or unmix. The cells were relaxed in r²SCAN+rVV10 at one k-point, without spin, first by VASP and then more tightly by our DFT code, which moved a cell's atoms by up to 0.32 Å. The density, the neighbours, the spectrum and HSE06's levels are our DFT code's, of the cells as it left them. The moduli, the formation energy and any dielectric constant are VASP's, of the cells as VASP had left them. A cell counts as relaxed if no force is over 0.15 eV/Å. A learned potential proposes how the ions follow a strain or a field, and directions in which it slides are pinned. That can leave one cell's modulus a fifth too high. The moduli are Voigt's averages, an upper bound. Neighbours are counted within 0.4 Å of the sum of their covalent radii but not across four-membered rings, and their means are over the atoms. The mean bond length averages each kind of bond's median. The formation energy is from the elements' crystals and molecules, whose runs had their own cutoff and k-meshes, with no correction. The electrons' responses are plain r²SCAN's. The spectrum is our DFT code's, of independent electrons on a 2×2×2 mesh, with the empty bands raised by HSE06's shift. Tauc's line is fitted where α is 100,000 to 400,000 per cm. The index is at 1550 nm, from that spectrum alone. The index leaves out the defects' absorption, below the Tauc gap or under 0.25 eV in r²SCAN. A nearly gapless cell's index can be a fifth from the others'. The gap between a cell's HSE06 levels is left out where its gap at Γ in r²SCAN+rVV10 is under 0.25 eV, as such a cell may have a lower state with spin. In plain r²SCAN the mean gap of the cells whose HSE06 gaps are given is 0.39 eV at Γ, but 0.08 eV on the spectrum's mesh, so a gap at Γ can overstate a cell's band gap.", "check_against_measurements": {"summary": "Against measurements on chalcogenide films and glasses, this method's mean error, and its root-mean-square error in a change, were: density 3% low and 4% (32 cases, and 1 with no value); Young's modulus 14% low and 20% (32 cases); index 7% high and 11% (18 cases); dielectric constant κ 4% high and 24% (8 cases, and 2 with no value); Tauc gap 22% low and 29% (27 cases). Over amorphous materials of all sorts, they were 1% high and 2% for 50 bond lengths, and 1% high and 13% for 53 coordination numbers. Between like materials the Tauc gap did no better than predicting no change. There were too few cases to judge dielectric constant κ. No formation energy or thermal conductivity was compared. The check didn't have our DFT code's relaxation, spectra and levels, so the errors with those are untested.", "properties": {"density": {"bar": "met", "least_change_taken_as_resolved": "10%"}, "Young's modulus": {"bar": "missed, with an error in a change of 20%, against a bar of 13% and 44% for predicting no change", "least_change_taken_as_resolved": "22%"}, "refractive index": {"bar": "missed, with an error in a change of 11%, against a bar of 3.5% and 22% for predicting no change", "least_change_taken_as_resolved": "13%"}, "mean bond length": {"bar": "missed, with an error in a change of 2.7% among films, against a bar of 2% and 22% for predicting no change", "least_change_taken_as_resolved": "4%"}, "mean coordination number": {"bar": "missed, with an error in a change of 13% (15% among films), against a bar of 10% and 69% for predicting no change", "least_change_taken_as_resolved": "17%"}}, "failed": {"Tauc gap, between like materials": "an error in a change of 29%, against a bar of 9% and 24% for predicting no change"}}, "density_g_per_cm3": {"mean": 5.427, "standard_error": 0.034, "cells": 6}, "youngs_modulus_gpa": null, "refractive_index": null, "tauc_gap_ev": {"mean": 0.351, "standard_error": 0.042, "cells": 6}, "mean_coordination": {"mean": 2.983, "standard_error": 0.01, "cells": 6}, "mean_bond_length_angstrom": {"mean": 2.668, "standard_error": 0.004, "cells": 6}, "formation_energy_ev_per_atom": {"mean": 0.028, "standard_error": 0.003, "cells": 6}, "reuss_lower_bound_on_youngs_modulus_gpa": null, "neighbours": {"Ge": {"Ge": {"number": 1.131, "median_distance_angstrom": 2.518}, "S": {"number": 0.621, "median_distance_angstrom": 2.312}, "Sb": {"number": 0.672, "median_distance_angstrom": 2.72}, "Te": {"number": 1.313, "median_distance_angstrom": 2.68}}, "S": {"Ge": {"number": 1.864, "median_distance_angstrom": 2.312}, "Sb": {"number": 0.333, "median_distance_angstrom": 2.503}}, "Sb": {"Ge": {"number": 0.853, "median_distance_angstrom": 2.72}, "S": {"number": 0.141, "median_distance_angstrom": 2.503}, "Sb": {"number": 1.154, "median_distance_angstrom": 2.909}, "Te": {"number": 0.994, "median_distance_angstrom": 2.878}}, "Te": {"Ge": {"number": 1.444, "median_distance_angstrom": 2.68}, "Sb": {"number": 0.861, "median_distance_angstrom": 2.878}}}, "spectrum": {"note": "Near and below the gap it includes the defect states that so fast a quench leaves. There one cell's transition can dominate, and so coarse a mesh can exaggerate it. Points that those lowest transitions dominate are left out.", "photon_energy_ev": [0.9, 1.4, 1.9, 2.4, 2.9, 3.4], "epsilon_2": [10.918, 13.696, 16.337, 17.724, 17.826, 16.378]}, "each_cells_hse06_gap_between_levels_at_gamma_ev": [0.672, 0.651, 0.546, 0.449, 0.381, null], "hse06_shift_of_the_spectrum_ev": 0.232, "each_cells_refractive_index": [null, null, 5.116, 4.894, 4.816, 4.598], "notes_on_the_results": {"why_null": "Values of refractive_index and each_cells_refractive_index that aren't known to be sound are left out. Values of youngs_modulus_gpa and reuss_lower_bound_on_youngs_modulus_gpa that aren't known to be sound are left out.", "remarks": ["Cell 1 gave no response to a field. As VASP had left it, its gap in r²SCAN is under 0.25 eV on the spectrum's finer mesh, which is too narrow for a finite field, and its response is left out.", "Cell 2 gave no response to a field. As VASP had left it, its gap in r²SCAN is under 0.25 eV on the spectrum's finer mesh, which is too narrow for a finite field, and its response is left out.", "Cell 3 gave no response to a field. As VASP had left it, its gap in r²SCAN is under 0.25 eV, which is too narrow for a finite field.", "Cell 4 gave no response to a field. As VASP had left it, its ε∞ was very uneven or far too large, as a level in the gap can make it, and is left out.", "HSE06's highest filled and lowest empty levels at Γ may be a defect's.", "HSE06's shift is how much further apart it puts the six levels on each side of the gap, on average, than r²SCAN does.", "Tauc's line is fitted to the cells' mean r²SCAN spectrum of independent electrons, raised by HSE06's shift, where α is 100,000 to 400,000 cm⁻¹.", "The cells that have a spectrum have a mean density of 5.427 g/cm³."]}, "run_times": ["melt and quench on a learned NEP in LAMMPS, and an anneal on PET-MAD-S 1.6, 6 runs (100 atoms): 772 to 1,174 s each on 4 vCPUs (AMD EPYC, Intel Xeon).", "r²SCAN+rVV10 relaxation in our DFT code, 6 runs (100 atoms): 86 to 165 s each on 8 vCPUs (AMD EPYC).", "r²SCAN optical spectrum and HSE06 levels in our DFT code, 6 runs (100 atoms): 103 to 233 s each on 16 vCPUs (AMD EPYC, Intel Xeon)."]}